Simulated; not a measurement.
{"formula": "Li2(BF4)F", "space_group": "I4_1/amd", "property": "electric field gradients and quadrupole couplings", "method": {"name": "r²SCAN", "program": "dft", "known_error": "In our tests on 74 crystals, 83 quadrupole couplings of various elements lay typically 10% from the measured ones, and within 25% four times in five, though small ones can be far off."}, "notes": ["The gradients are for atoms at rest. Vzz is the tensor's principal value of largest size. A coupling is the size of eQVzz/h, for the isotope's tabulated quadrupole moment Q (Stone, IAEA, INDC(NDS)-0833, 2021). A site's number counts its element's sites in the structure's order.", "The remaining notes are on the crystal's structure and ground state.", "The gap of a halide in r²SCAN is typically 25 to 35% too narrow, by our tests."], "structure": {"origin_choice": 2, "cell": {"a": 5.171, "c": 11.841}, "sites": [["Li", "8c", 0, 0, 0], ["B", "4b", 0, 0.25, 0.375], ["F", "4a", 0, 0.75, 0.125], ["F", "16h", 0, 0.0275, 0.3079]], "relaxed_in": "r²SCAN", "starting_structure": "a calculated one from the Materials Project"}, "values": {"sites": {"Li": {"Vzz_1e21_V_per_m2": -0.28, "asymmetry": 0.44, "isotope": "7Li", "quadrupole_coupling_size_MHz": 0.269, "highest_NQR_line_MHz": 0.139}, "B": {"Vzz_1e21_V_per_m2": 0.082, "asymmetry": 0.0, "Vzz_axis": "along c", "isotope": "11B", "quadrupole_coupling_size_MHz": 0.081, "highest_NQR_line_MHz": 0.04}, "F1": {"Vzz_1e21_V_per_m2": 1.34, "asymmetry": 0.0}, "F2": {"Vzz_1e21_V_per_m2": 15.1, "asymmetry": 0.08}}}, "ground_state": {"method": "r²SCAN", "program": "dft", "energy_above_hull_meV_per_atom": 29, "magnetic_order": "none"}, "notes_on_the_results": {"notes": ["By Löwdin's projections, B's p orbital along the axis of Vzz holds 0.51 electrons, and the two across it 0.51 each on average. These counts move charge from anions to cations, so they compare only between sites with like neighbours, and to about 0.03 electron. In our tests an imbalance of under 0.2 electron followed the gradient poorly."]}, "run_times": {"this_property": ["r²SCAN single point with electric field gradients (16 atoms, 245 k-points): 6 s on 4 vCPUs (AMD EPYC).", "r²SCAN single point (16 atoms, 245 k-points): 8 s on 4 vCPUs (AMD EPYC).", "Together these used 56 vCPU-seconds."]}}